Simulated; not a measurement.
{"formula": "CdIn4As4Se", "space_group": "R3m", "property": "surface energy and band edges", "of": {"face": "(1 0 -1 1)", "terminations": ["Se, with In at 0.18 Å beneath it as cut", "In, with As at 0.19 Å and Cd at 0.75 Å beneath it as cut"]}, "method": {"name": "r²SCAN+rVV10 on a slab", "program": "dft"}, "notes": ["The cut breaks 6.6 In–As (2.62 to 2.63 Å) and 2.6 Cd–Se (2.68 Å) bonds per nm², for the two new faces together.", "The slab's two sides differ, so its energy and stress are their means, and any pair of numbers is in the order of the terminations.", "The slab is bare and stoichiometric. A learned potential (PET-OMat) chose its cut."], "caution": "Some of these results are doubtful; see the notes after them.", "values": {"mean_surface_energy_J_per_m2": null, "ionisation_energy_eV": null, "electron_affinity_eV": null}, "structure": {"cell": {"a": 4.299, "c": 52.852}, "sites": [["Cd", "3a", 0, 0, 0], ["In", "3a", 0, 0, 0.1983], ["In", "3a", 0, 0, 0.3986], ["In", "3a", 0, 0, 0.5978], ["In", "3a", 0, 0, 0.7984], ["As", "3a", 0, 0, 0.049], ["As", "3a", 0, 0, 0.2484], ["As", "3a", 0, 0, 0.4488], ["As", "3a", 0, 0, 0.8486], ["Se", "3a", 0, 0, 0.6474]], "relaxed_in": "r²SCAN+rVV10", "starting_structure": "a calculated one, made by putting other elements into a structure from the Materials Project or the Crystallography Open Database and relaxing it with the learned potential PET-OMat", "slab": {"atoms": 100, "thickness_A": 18.6, "surface_cell": {"a": 8.6, "b": 17.79, "gamma": 96.9}}}, "ground_state": {"method": "r²SCAN+rVV10", "program": "dft", "energy_above_hull_meV_per_atom": 8, "magnetic_order": "none"}, "notes_on_the_results": {"notes": ["As cut, the slab seems to have an electric field inside, from a polar cut or from charge that passes between its sides, and it wasn't relaxed. Another termination of this face needn't have one. Such a field tilts a slab's levels, and makes its energy depend on its thickness. So its figures are unreliable, and none is given as a value.", "The remaining notes are on the crystal's structure and ground state.", "In r²SCAN+rVV10, a gap as narrow as this crystal's is often half the real one, or less."], "on_the_method": {"known_error": "None applies, since it gives no value."}}, "run_times": {"this_property": ["The learned potential PET-OMat, first guess at the structure, which DFT may not use (10 atoms): 8 s on 4 vCPUs (AMD EPYC).", "The learned potential PET-OMat, screening and relaxations of candidate slabs, 4 runs (at most 128 atoms): from 54 s (1 face) to 5.0 min (14 faces) on 16 vCPUs, summing to 8.4 min.", "r²SCAN+rVV10 relaxation in a fixed cell, 4 runs (6 k-points, cell with vacuum): from 74 s (50 atoms, 4 steps) to 2.7 min (80 atoms, 6 steps) on 16 vCPUs (AMD EPYC), summing to 7.9 min.", "r²SCAN+rVV10 single point, 3 runs: from 24 s (10 atoms, 128 k-points) to 2.1 min (50 atoms, 8 k-points, cell with vacuum) on 4 vCPUs, summing to 3.3 min.", "r²SCAN+rVV10 single point, 20 runs: from 18 s (10 atoms, 112 k-points) to 15 min (100 atoms, 28 k-points, cell with vacuum) on 16 vCPUs, summing to 70 min.", "r²SCAN+rVV10 single point with band energies, 2 runs (80 atoms, cell with vacuum): 4.5 min (7 k-points, bands at 15 k-points) and 6.0 min (8 k-points, bands at 17 k-points) on 16 vCPUs (AMD EPYC).", "r²SCAN+rVV10 single point with band energies, 2 runs (10 atoms, bands at 1 k-point): 11 s (100 k-points) and 14 s (64 k-points) on 4 vCPUs (AMD EPYC).", "HSE06 single point (10 atoms, 64 k-points): 30 s on 16 vCPUs (AMD EPYC).", "HSE06 single point with band energies (10 atoms, 64 k-points, bands at 3 k-points): 44 s on 16 vCPUs (AMD EPYC).", "HSE06 single point (50 atoms, 3 k-points, cell with vacuum): 37 min on 16 vCPUs (AMD EPYC).", "HSE06 single point (50 atoms, 4 k-points, cell with vacuum): 49 min on 32 vCPUs (AMD EPYC).", "Together these used 62 vCPU-hours.", "These runs were for 6 cuts of its faces together."]}}